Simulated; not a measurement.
{"molecule": "CoHF2", "what": "The cross section and rate for the ionisation of difluorohydridocobalt by electrons, with its polarisability, in the gas", "formula": "HCoF2", "about": "Each species is calculated as one molecule in vacuum, in its lowest form found. Molecules are chosen to fill series, and some have never been made.", "series": ["The ions of MHF2, in the gas", "The ions of CoF2X, in the gas", "The ions of CoH₃₋ₙFₙ, in the gas", "The ions of CoHFₙ, in the gas"], "method": {"structure": "The lowest form found of the neutral, a triplet, from starts that the learned potential OrbMol-v2 proposed. It was relaxed in ωB97X-D3(BJ), in PySCF.", "cross_section": "The binary-encounter-Bethe (BEB) model of Kim and Rudd (Phys. Rev. A 50, 3954), a formula with no fitted constant, on the binding and kinetic energies of Hartree–Fock orbitals from PySCF 2.15.1. Those are in def2-TZVP. The level with the largest share (77%) of the orbital that ωB97X-D3(BJ)'s ion lacks is moved to ωB97M-V's vertical ionisation energy, as is any that lies above that, and the others keep Hartree–Fock's energies, which are often too deep. The rates depend strongly on those levels, so they're rougher than the peak. It's the total over all the ions that a collision gives, but leaves out excitation followed by autoionisation. Orbitals of like energies are listed together. Atoms beyond Ne have that basis uncontracted, and SBKJC core potentials, after Huo and Kim (Chem. Phys. Lett. 319, 576). Ionisation from those cores is left out.", "on_G₀W₀'s_levels": "The same sum, on ωB97X-D3(BJ)'s orbitals in that basis, with their binding energies from PySCF's G₀W₀ (density-fitted, by analytic continuation), and with no level moved. Each estimates a band of the photoelectron spectrum, without spin–orbit coupling, though beyond about 20 eV a real band often breaks up into satellites. Levels that DFT puts deeper than 40 eV only keep DFT's energies, and are marked so. A level's make-up is Löwdin's, in the free atoms' orbitals. Each spin has levels of its own, which only roughly stand for the ion's multiplets.", "dipole_and_polarisability": "ωB97M-V without its VV10 term, in PySCF, with all electrons in x2c-TZVPPall and diffuse functions. The polarisability is the electronic part alone, from the dipole in small static fields."}, "checks_against_measurements": ["On 1 measured peak cross section of a transition metal's compound, BEB on Hartree–Fock's levels is off by 0.30 Å² (2.0%), but that is too few to judge. BEB on G₀W₀'s levels is off by 9.7%.", "The rates, and the cross sections away from the peak, aren't checked.", "On 23 measured first photoelectron bands of transition metals' compounds (mostly closed shells), G₀W₀ is off by a mean of 0.25 eV (2.6%) and at most 0.7 eV, which passes the limit of 5% that was set beforehand. Their deeper levels aren't checked.", "On 16 measured polarisabilities (of hydrides, halides, three metallocenes and OsO4), ωB97M-V is off by a mean of 0.31 Å³ (3.6%), which passes the limit of 6% that was set beforehand, as do its trends. It had no case like this one, so this counts as unchecked."], "doubts": ["Some of these results are doubtful; see the notes after them."], "vertical_ionisation_energy_eV": {"ωB97M-V": 11.31, "PBE0-D3(BJ)": 11.08, "r²SCAN-D4": 10.74, "B2GP-PLYP-D3(BJ)": 11.32, "CCSD(T)": 11.16}, "Hartree–Fock_orbitals_[binding_eV,kinetic_eV,electrons]": [[14.5, 150.5, 1, "moved to the ionisation energy"], [15.3, 109.8, 3], [15.5, 134.7, 1], [16.0, 77.7, 2], [16.3, 82.4, 3], [16.7, 85.8, 1], [17.4, 61.7, 1], [17.6, 158.8, 1], [17.8, 102.4, 1], [19.0, 98.3, 1], [19.6, 210.3, 2], [20.7, 169.3, 1], [21.7, 204.8, 2], [41.0, 105.7, 4], [78.8, 113.7, 2], [80.1, 114.1, 1], [88.0, 115.7, 2], [89.4, 117.2, 1], [123.2, 60.2, 1], [131.0, 61.0, 1], [713.7, 1013.4, 4]], "BEB_cross_section_Å²": {"12 eV": 0.0107, "15 eV": 0.0605, "20 eV": 0.665, "30 eV": 2.18, "50 eV": 3.85, "70 eV": 4.61, "100 eV": 5.04, "200 eV": 4.86, "500 eV": 3.4, "1000 eV": 2.23}, "its_peak": {"eV": 126, "Å²": 5.12}, "BEB_rate_coefficient_for_Maxwellian_electrons_m³_per_s": {"kT = 2 eV": {"value": 1.7e-17, "with_the_methods'_highest_and_lowest_ionisation_energies": [1.7e-17, 2e-17]}, "kT = 3 eV": {"value": 2.4e-16, "with_the_methods'_highest_and_lowest_ionisation_energies": [2.4e-16, 2.6e-16]}, "kT = 5 eV": {"value": 2.6e-15, "with_the_methods'_highest_and_lowest_ionisation_energies": [2.6e-15, 2.7e-15]}, "kT = 10 eV": {"value": 2.1e-14, "with_the_methods'_highest_and_lowest_ionisation_energies": [2.1e-14, 2.1e-14]}}, "on_G₀W₀'s_levels": {"G₀W₀_levels_[binding_eV,kinetic_eV,electrons,make-up]": [[11.5, 176.2, 1, "65% Co 3d, 26% F 2p"], [12.2, 196.1, 1, "83% Co 3d"], [12.7, 157.9, 1, "52% F 2p, 42% Co 3d"], [13.0, 154.9, 1, "67% F 2p, 33% Co 3d"], [13.3, 130.8, 1, "39% Co 3d, 35% F 2p"], [14.1, 87.8, 1, "66% F 2p"], [14.2, 165.4, 1, "59% Co 3d, 40% F 2p"], [14.5, 82.0, 1, "98% F 2p"], [14.7, 135.5, 1, "60% F 2p, 40% Co 3d"], [14.9, 89.0, 3, "95% F 2p"], [15.0, 61.4, 1, "45% H 1s, 33% F 2p"], [15.1, 105.4, 2, "72% F 2p, 27% Co 3d"], [15.1, 142.3, 1, "64% Co 3d, 24% H 1s"], [16.5, 161.3, 2, "66% Co 3d, 34% F 2p"], [16.7, 100.5, 1, "76% F 2p"], [17.2, 135.8, 1, "54% F 2p, 43% Co 3d"], [35.8, 107.6, 4, "94% F 2s"], [70.3, 114.0, 3, "99% Co 3p", "DFT's"], [73.6, 115.4, 3, "100% Co 3p", "DFT's"], [108.5, 60.1, 1, "99% Co 3s", "DFT's"], [111.6, 60.6, 1, "99% Co 3s", "DFT's"], [673.2, 1012.9, 4, "100% F 1s", "DFT's"]], "BEB_cross_section_Å²": {"12 eV": 0.00712, "15 eV": 0.186, "20 eV": 1.28, "30 eV": 3.07, "50 eV": 4.95, "70 eV": 5.77, "100 eV": 6.22, "200 eV": 5.91, "500 eV": 4.1, "1000 eV": 2.68}, "its_peak": {"eV": 121, "Å²": 6.28}, "BEB_rate_coefficient_for_Maxwellian_electrons_m³_per_s": {"kT = 2 eV": 3.6e-17, "kT = 3 eV": 4.7e-16, "kT = 5 eV": 4.4e-15, "kT = 10 eV": 3e-14}, "agreement": "Its first level, at 11.45 eV, is 1% above ωB97M-V's vertical ionisation energy. Its peak is 23% above that on Hartree–Fock's levels, and its rate at kT = 3 eV is 95% above theirs."}, "in_ωB97M-V": {"dipole_moment_D": 0.04, "mean_polarisability_Å³": 4.19}, "atoms_in_ωB97X-D3(BJ)_Å": "Co 0.000 0.000 0.000; H 0.373 0.783 -1.160; F 1.560 0.153 0.696; F -1.619 -0.312 -0.450", "notes_on_the_results": {"doubts": ["In the reference determinant of CCSD(T), CoHF2 is a mixture of spins (⟨S²⟩ is 2.26, against 2.00 for a pure triplet), which makes CCSD(T) and B2GP-PLYP-D3(BJ) less sure.", "In the reference determinant of CCSD(T), CoHF2⁺ at the neutral's structure is a mixture of spins (⟨S²⟩ is 4.08, against 3.75 for a pure quartet), which makes CCSD(T) and B2GP-PLYP-D3(BJ) less sure."]}, "run_times": ["ωB97X-D3(BJ) relaxations of a neutral species, with its vibrations, and its single points in four functionals and with spin–orbit coupling, and its ions at that structure, its Hartree–Fock orbitals and its dipole in small fields, in PySCF (4 atoms): 447 s on 4 vCPUs (AMD EPYC).", "ωB97X-D3(BJ) single points of a neutral and its cation, with the neutral's Hartree–Fock orbitals and G0W0 levels, in PySCF (4 atoms): 54 s on 4 vCPUs (AMD EPYC)."]}